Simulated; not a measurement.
{"title": "HF replacing OH on (*O)₂Si(OH)₂, with H₂O as the proton's relay, on α-quartz SiO₂(0001) with 9.7 geminal silanols per nm²", "sort": "exchange of an end group", "process": "chemical etching, by neutral molecules or atoms in a vacuum, with no ions, light or solvent", "equation": "(*O)₂Si(OH)₂ + HF(g) + H₂O(g) → (*O)₂SiF(OH) + H₂O(g) + H₂O(g)", "notation": "A star marks an atom that is bound to the rest of the solid, a dot a dangling bond, and (g) one molecule or atom in the gas.", "surface": "α-quartz SiO₂(0001) with 9.7 geminal silanols per nm².", "molecules": ["HF, hydrogen fluoride", "H₂O, water"], "series": [{"series": "A molecule breaks one of a surface atom's bonds (the proton's relay: H₂O; the surface: α-quartz SiO₂(0001) with 9.7 geminal silanols per nm²; the site: 1; the bond: to OH; the atom's end groups: (OH)₂; the atom's bonds to the solid: 2)", "what_changes": "the etchant", "here": "HF"}, {"series": "A molecule breaks one of a surface atom's bonds (the etchant: HF; the surface: α-quartz SiO₂(0001) with 9.7 geminal silanols per nm²; the site: 1; the bond: to OH; the atom's end groups: (OH)₂; the atom's bonds to the solid: 2)", "what_changes": "the proton's relay", "here": "H₂O"}, {"series": "A molecule breaks one of a surface atom's bonds (the etchant: HF; the proton's relay: H₂O; the surface: α-quartz SiO₂(0001) with 9.7 geminal silanols per nm²; the site: 1; the atom's bonds to the solid: 2; the kind of bond: an end group's)", "what_changes": "the atom's end groups", "here": "(OH)₂, bond to OH"}, {"series": "A molecule breaks one of a surface atom's bonds (the etchant: HF; the proton's relay: H₂O; the atom's end groups: (OH)₂; the atom's bonds to the solid: 2; the kind of bond: an end group's)", "what_changes": "the surface and its site", "here": "α-quartz SiO₂(0001) with 9.7 geminal silanols per nm²; site 1; (*O)₂Si(OH)₂; bond to OH"}], "method": {"slab": "The slab was cut from the bulk crystal, with five planes of Si. Its lowest layers are held at the bulk's places, and their cut bonds are capped with OH. Its top was annealed with the learned potential PET-MAD-S 1.6, and r²SCAN+rVV10 then chose among several forms. For this record DFT relaxed all but the 56 held atoms of the slab's 147 (Si₃₅H₂₈O₈₄), in a periodic cell of 12.88 by 12.88 Å at 120° (1.44 nm²) that is 25 Å high.", "dft": "Plane-wave PAW DFT, with a cutoff of 570 eV (around which the plane waves fade out), the Γ point alone, Gaussian smearing of 0.01 eV and a dipole correction. Each gas is one molecule in a box, at the same cutoff. Structures were converged on r²SCAN+rVV10's own forces, to 0.03 eV/Å unless a doubt says otherwise, by our optimiser, in which a learned potential only chooses the next point. Each energy is then a single point with a search for lower electronic states, magnetic ones included. The values in HSE06-D3(BJ), rev-vdW-DF2, RPBE and ωB97M-V are such single points on r²SCAN+rVV10's structures, and not those methods' own minima or saddles. RPBE has no dispersion term, so can put a state that dispersion binds, as it does a large adsorbed molecule, far too high.", "search": "Paths were searched with the potential PET-MAD (PET-MAD-S 1.6, learned from r²SCAN without spin), with D3(BJ) added. From 2 choices of reacting atoms it relaxed 203 poses with the bonds half made, tried to climb from 29 of them to saddles, and drove the bonds from 16 other starts, and found 32 paths, repeats included. 9 of the lowest paths were then tried in DFT. The record gives one that runs downhill from the gas if there is one, and otherwise the lowest, preferring those without side reactions. Each saddle has a negative curvature in DFT, and was followed down on both sides. A lower path, or another reaction altogether, may exist. Any barrier between the gas and the path's start wasn't searched for in DFT. Beside those counts, a second search from 37 new starts, with another learned potential, offered DFT two further paths. The lowest product was also sought by a second search, from new starts. Adsorbed forms were then sought again, by 236 relaxations on PET-MAD, this time also keeping those in which a proton passes to a base. DFT relaxed none of the new forms.", "clusters": "A value “on a cluster” is the slab's in ωB97M-V, plus the named method's less ωB97M-V's on H7FO5Si, which is cut from each structure around the reacting atoms, with H on its 2 cut bonds. A gas is its own cluster. Those runs are the DFT code's, all-electron and scalar-relativistic, with the functionals in x2c-TZVPPall with added diffuse functions, and with no counterpoise correction. CCSD(T) is on restricted Hartree–Fock orbitals, with a frozen core and frozen natural orbitals, in x2c-TZVPPall, and MP2 adds the step to x2c-QZVPPall with diffuse functions, without extrapolating. Whatever the cluster leaves out, such as most of a molecule's binding by dispersion, stays the hybrid's. As a test of the cut, the change from r²SCAN+rVV10 to ωB97M-V in the barrier differs by 0.01 eV between cluster and slab, or 2% of that value.", "zero_point_terms": "They are harmonic, from the vibrations of 12 atoms at and around the reacting bonds, with all the others held.", "warnings": "The optimiser's points go through the program's interface for dynamics, which can warn of a trajectory's energy whenever the search jumps to an unrelated structure. A real change of electronic state at a given structure shows against its single point, and is then listed as a doubt."}, "known_errors": ["Where 17 saddles from the same search were set against experiments, mostly for small molecules on silicon and metals, r²SCAN+rVV10's energy from the gas was off by 0.38 eV on average (70% of their mean size), and too low in 16. Against seven measured activation energies of eliminations from silanes, halodisilanes and germanes in the gas, r²SCAN+rVV10 with zero-point terms was off by 0.18 eV on average (8%), and missed our mark on the changes between like reactions (0.28 eV off, or about 100% of their mean size). On those molecules ωB97M-V (7%) and CCSD(T) (5%) met our marks. The highest step of one atom's removal didn't predict the measured activation energies of eight whole etches of Si and SiO₂, and missed our mark. Three of those, all by halogens or their atoms, had a stage for which no path to a stable product was found, and the other five were off by 0.8 eV on average (about 80%).", "In a random 44 steps with a whole barrier, a harder search from another seed moved that by a mean 0.04 eV (3%), and lowered no highest saddle by over 0.05 eV, but in two it found only a barrier 0.3 or 0.5 eV (5 or 48%) higher. Of eight with a partial or stray path, it lowered one by 1.05 eV (75% of those barriers' mean). Of 11 with no barrier, it gave a saddle in one. ", "Energies are electronic ones, extrapolated to no smearing, with no zero-point, thermal or entropy terms and no spin–orbit coupling. They hold for this slab and coverage, and the slab's size wasn't varied for this case.", "A lower adsorbed form may still lie nearby. "], "reacting_bonds": {"mechanism_searched": "The reacting Si atom gains F, and the O atom from which it parts gains H. The proton goes by way of H₂O, which takes it and gives up one of its own.", "site_and_mechanism": "by a relay", "bonds_to_form": ["Si85–F148", "O150–H149", "O120–H151"], "bonds_to_break": ["F148–H149", "O150–H151", "Si85–O120"]}, "outcome": "Two saddles were found on the path. The step's largest rise is from the path's end to the products apart.", "values": [{"quantity": "barrier", "definition": "The energy of saddle 1 less that of the adsorbed complex. It's the path's largest rise from a minimum to a later saddle. The path itself starts 0.34 eV above the latter, and no barrier between those two was calculated.", "eV": {"r²SCAN+rVV10": 0.68, "CCSD(T) on a cluster": 0.88, "HSE06-D3(BJ)": 0.81, "rev-vdW-DF2": 0.8, "RPBE": 1.14, "ωB97M-V": 0.78}, "agreement": "The slab's 4 methods with dispersion span 0.13 eV, or 19% of r²SCAN+rVV10's value.", "zero_point_term_to_add_eV": {"r²SCAN+rVV10": 0.01}}, {"quantity": "saddle's energy from the gas", "definition": "The energy of saddle 1 less that of the reactants apart. It's negative where the saddle lies below the gas's level.", "eV": {"r²SCAN+rVV10": -0.4, "CCSD(T) on a cluster": -0.01, "HSE06-D3(BJ)": -0.2, "rev-vdW-DF2": -0.21, "RPBE": 0.56, "ωB97M-V": -0.14}, "agreement": "The slab's 4 methods with dispersion agree on the sign, and span 0.26 eV, or 65% of r²SCAN+rVV10's value. RPBE, without dispersion, has the opposite sign to r²SCAN+rVV10.", "zero_point_term_to_add_eV": {"r²SCAN+rVV10": 0.2}}, {"quantity": "reverse barrier", "definition": "The energy of saddle 1 less that of the path's end. It's the largest such rise on the way back from the path's end.", "eV": {"r²SCAN+rVV10": 0.91, "CCSD(T) on a cluster": 1.13, "HSE06-D3(BJ)": 0.95, "rev-vdW-DF2": 0.92, "RPBE": 1.16, "ωB97M-V": 1.0}, "agreement": "The slab's 4 methods with dispersion span 0.09 eV, or 10% of r²SCAN+rVV10's value.", "zero_point_term_to_add_eV": {"r²SCAN+rVV10": -0.01}}, {"quantity": "largest rise", "definition": "Each method's own largest rise from one state to a later one, between the reactants and the products, among the states that it calculated. In r²SCAN+rVV10 it's from the path's end to the products apart.", "eV": {"r²SCAN+rVV10": 1.2, "CCSD(T) on a cluster": 1.04, "HSE06-D3(BJ)": 1.09, "rev-vdW-DF2": 1.06, "RPBE": 1.14, "ωB97M-V": 1.05}, "agreement": "The slab's 4 methods with dispersion span 0.15 eV, or 12% of r²SCAN+rVV10's value.", "zero_point_term_to_add_eV": {"r²SCAN+rVV10": -0.21}}, {"quantity": "adsorption energy", "definition": "The energy of the adsorbed complex less that of the reactants apart. It's negative where the gas binds, before it reacts. Only places near the reacting sites were searched.", "eV": {"r²SCAN+rVV10": -1.08, "CCSD(T) on a cluster": -0.89, "HSE06-D3(BJ)": -1.01, "rev-vdW-DF2": -1.0, "RPBE": -0.57, "ωB97M-V": -0.92}, "agreement": "The slab's 4 methods with dispersion agree on the sign, and span 0.16 eV, or 15% of r²SCAN+rVV10's value. RPBE, without dispersion, has the same sign as r²SCAN+rVV10.", "zero_point_term_to_add_eV": {"r²SCAN+rVV10": 0.19}}, {"quantity": "reaction energy", "definition": "The energy of the products apart less that of the reactants apart. It's negative where the step releases energy. The surface after was relaxed from this path's end, and may not be in its lowest form.", "eV": {"r²SCAN+rVV10": -0.12, "CCSD(T) on a cluster": -0.1, "HSE06-D3(BJ)": -0.07, "rev-vdW-DF2": -0.07, "RPBE": -0.2, "ωB97M-V": -0.09}, "agreement": "The slab's 4 methods with dispersion agree on the sign, and span 0.05 eV, or 42% of r²SCAN+rVV10's value. RPBE, without dispersion, has the same sign as r²SCAN+rVV10.", "zero_point_term_to_add_eV": {"r²SCAN+rVV10": 0.0}}, {"quantity": "reaction energy before anything leaves", "definition": "The energy of the path's end less that of the reactants apart.", "eV": {"r²SCAN+rVV10": -1.31, "CCSD(T) on a cluster": -1.14, "HSE06-D3(BJ)": -1.15, "rev-vdW-DF2": -1.13, "RPBE": -0.6, "ωB97M-V": -1.14}, "agreement": "The slab's 4 methods with dispersion agree on the sign, and span 0.18 eV, or 14% of r²SCAN+rVV10's value. RPBE, without dispersion, has the same sign as r²SCAN+rVV10.", "zero_point_term_to_add_eV": {"r²SCAN+rVV10": 0.21}}, {"quantity": "desorption energy of what leaves", "definition": "The energy of the products apart less that of the path's end. It includes the surface's relaxation afterwards, and no barrier to it was searched for.", "eV": {"r²SCAN+rVV10": 1.2, "CCSD(T) on a cluster": 1.04, "HSE06-D3(BJ)": 1.09, "rev-vdW-DF2": 1.06, "RPBE": 0.4, "ωB97M-V": 1.05}, "agreement": "The slab's 4 methods with dispersion agree on the sign, and span 0.15 eV, or 12% of r²SCAN+rVV10's value. RPBE, without dispersion, has the same sign as r²SCAN+rVV10.", "zero_point_term_to_add_eV": {"r²SCAN+rVV10": -0.21}}], "rate_constants": {"about": "log₁₀ of rates in s⁻¹ over one saddle at one site, by harmonic transition-state theory. Each takes its method's energies, and r²SCAN+rVV10's quantum vibrations of the atoms that the zero-point terms cover, with those under 50 cm⁻¹ raised to that. The spread is that of the methods with dispersion. It isn't the whole error, since tunnelling, other paths, anharmonic motion and the other atoms' entropy are left out. None is given where a barrier is too low for the theory, or from a molecule that the method binds by under 3kT. They haven't been checked against measurements, and aren't rates of growth or etching.", "tables": [{"of": "From the adsorbed complex over saddle 1. The molecule can desorb instead, so this doesn't rank gases by how readily they react. The products lie above this saddle, so the whole step can be far slower.", "rates": [{"celsius": 25, "log10_per_second": {"r²SCAN+rVV10": -0.3, "CCSD(T) on a cluster": -3.6, "HSE06-D3(BJ)": -2.5, "rev-vdW-DF2": -2.3, "RPBE": -8.0, "ωB97M-V": -2.0}, "spread_in_decades": 3.3}, {"celsius": 250, "log10_per_second": {"r²SCAN+rVV10": 4.4, "CCSD(T) on a cluster": 2.5, "HSE06-D3(BJ)": 3.2, "rev-vdW-DF2": 3.3, "RPBE": 0.1, "ωB97M-V": 3.5}, "spread_in_decades": 1.9}, {"celsius": 600, "log10_per_second": {"r²SCAN+rVV10": 6.9, "CCSD(T) on a cluster": 5.8, "HSE06-D3(BJ)": 6.2, "rev-vdW-DF2": 6.2, "RPBE": 4.3, "ωB97M-V": 6.3}, "spread_in_decades": 1.1}]}, {"of": "Backwards from the path's end over saddle 1. The molecule can desorb instead, so this doesn't rank gases by how readily they react.", "rates": [{"celsius": 25, "log10_per_second": {"r²SCAN+rVV10": -3.8, "CCSD(T) on a cluster": -7.4, "HSE06-D3(BJ)": -4.4, "rev-vdW-DF2": -3.9, "RPBE": -7.9, "ωB97M-V": -5.3}, "spread_in_decades": 3.6}, {"celsius": 250, "log10_per_second": {"r²SCAN+rVV10": 2.4, "CCSD(T) on a cluster": 0.3, "HSE06-D3(BJ)": 2.0, "rev-vdW-DF2": 2.3, "RPBE": 0.0, "ωB97M-V": 1.5}, "spread_in_decades": 2.1}, {"celsius": 600, "log10_per_second": {"r²SCAN+rVV10": 5.5, "CCSD(T) on a cluster": 4.3, "HSE06-D3(BJ)": 5.3, "rev-vdW-DF2": 5.5, "RPBE": null, "ωB97M-V": 5.0}, "spread_in_decades": 1.2}]}]}, "notes": ["Where two minima follow each other on the path, the saddle between them wasn't located. They can differ in conformation or in bonding.", "A separate search over sites and conformers found no product of this equation alone that lies more than 0.05 eV below this path's."], "states": {"about": "All of these are r²SCAN+rVV10's, unless a key names another method. An atom's number is its place in the cell, and a bonded neighbour is any atom within about 1.3 times the sum of the covalent radii, which at a saddle can be a mere contact. Energies count from the surface before the step, with any arriving gas far away. An imaginary wavenumber is from DFT's curvature along a direction that the optimiser's model gave, so its size is a lower limit. Stiff vibrations are the harmonic ones above 1300 cm⁻¹, of the atoms around the reacting bonds alone. A slab's gap and edges are those of the whole thin slab at its k-points, surface states and underside included, so they aren't the material's own. Where a molecule has no bound empty level, its LUMO is a state of its box. The dipole is the whole cell's, and is positive where its positive end is on top.", "in_order": [{"state": "the surface before the step", "is": "a minimum", "lengths_Å": {"Si85–O120": 1.64}, "stiff_vibrations_per_cm": [3461, 3602], "bonded_neighbours_Å": {"Si85": "O140 1.62, O78 1.62, O77 1.62, O120 1.64", "O120": "H127 0.97, Si85 1.64"}, "bader_charges_e": {"Si85": 3.35, "O120": -1.47}, "gap_eV": {"r²SCAN+rVV10": 6.47, "HSE06-D3(BJ)": 7.65}, "band_edges_from_the_vacuum_eV": {"r²SCAN+rVV10": {"highest_filled": -8.38, "lowest_empty": -1.91}, "HSE06-D3(BJ)": {"highest_filled": -9.3, "lowest_empty": -1.64}}, "dipole_e_Å": -0.06}, {"state": "the first arriving gas", "is": "a molecule of HF", "lengths_Å": {"F148–H149": 0.92}, "stiff_vibrations_per_cm": [4095], "bonded_neighbours_Å": {"F148": "H149 0.92", "H149": "F148 0.92"}, "bader_charges_e": {"F148": -0.72, "H149": 0.72}, "homo_lumo_gap_eV": {"r²SCAN+rVV10": 9.73, "HSE06-D3(BJ)": 10.74}}, {"state": "the second arriving gas", "is": "a molecule of H₂O", "lengths_Å": {"O150–H151": 0.96}, "stiff_vibrations_per_cm": [1643, 3811, 3912], "bonded_neighbours_Å": {"O150": "H151 0.96, H152 0.96", "H151": "O150 0.96"}, "bader_charges_e": {"O150": -1.14, "H151": 0.57}, "homo_lumo_gap_eV": {"r²SCAN+rVV10": 7.22, "HSE06-D3(BJ)": 7.97}}, {"state": "the adsorbed complex", "is": "a minimum off the path, the lowest that was found with the gas whole, which may lie at another site", "energy_eV": -1.08, "lengths_Å": {"O150–H149": 1.43, "F148–H149": 1.0, "O150–H151": 0.98, "F148–H129": 1.6, "H151–O140": 1.8}, "stiff_vibrations_per_cm": [1697, 2625, 3505, 3558, 3598, 3781], "bonded_neighbours_Å": {"H129": "O122 0.99", "O140": "H147 0.97, Si85 1.62", "F148": "H149 1.00", "H149": "F148 1.00", "O150": "H152 0.97, H151 0.98", "H151": "O150 0.98"}, "bader_charges_e": {"H129": 0.68, "O140": -1.49, "F148": -0.78, "H149": 0.73, "O150": -1.19, "H151": 0.63, "sum over the atoms from the gas": 0.0}, "gap_eV": {"r²SCAN+rVV10": 6.44, "HSE06-D3(BJ)": 7.63}, "dipole_e_Å": -0.2}, {"state": "the path's start", "is": "a minimum", "energy_eV": -0.74, "lengths_Å": {"Si85–F148": 4.23, "O150–H149": 1.44, "O120–H151": 1.78, "F148–H149": 1.0, "O150–H151": 0.98, "Si85–O120": 1.63}}, {"state": "saddle 1", "is": "a saddle", "energy_eV": -0.4, "lengths_Å": {"Si85–F148": 2.08, "O150–H149": 1.21, "O120–H151": 1.75, "F148–H149": 1.14, "O150–H151": 0.99, "Si85–O120": 1.65}, "angles_deg": {"H149–F148–Si85": 114, "O120–Si85–F148": 80, "F148–H149–O150": 166, "H151–O150–H149": 90, "O150–H151–O120": 141, "Si85–O120–H151": 125}, "imaginary_wavenumber_per_cm": 167, "stiff_vibrations_per_cm": [1345, 1457, 1641, 1700, 3256, 3407, 3596, 3641], "bonded_neighbours_Å": {"Si85": "O77 1.64, O140 1.65, O120 1.65, O78 1.67, F148 2.08", "O120": "H127 0.97, Si85 1.65", "F148": "H149 1.14, Si85 2.08", "H149": "F148 1.14, O150 1.21", "O150": "H151 0.99, H152 0.99, H149 1.21", "H151": "O150 0.99"}, "bader_charges_e": {"Si85": 3.35, "O120": -1.46, "F148": -0.8, "H149": 0.69, "O150": -1.22, "H151": 0.64}, "gap_eV": {"r²SCAN+rVV10": 6.33, "HSE06-D3(BJ)": 7.45}, "dipole_e_Å": 0.16}, {"state": "intermediate 1", "is": "a minimum", "energy_eV": -0.65, "lengths_Å": {"Si85–F148": 1.68, "O150–H149": 0.96, "O120–H151": 1.05, "F148–H149": 2.54, "O150–H151": 1.44, "Si85–O120": 1.76}}, {"state": "intermediate 2", "is": "a minimum", "energy_eV": -0.62, "lengths_Å": {"Si85–F148": 1.67, "O150–H149": 0.96, "O120–H151": 1.02, "F148–H149": 3.48, "O150–H151": 1.54, "Si85–O120": 1.79}}, {"state": "saddle 2", "is": "a saddle", "energy_eV": -0.54, "lengths_Å": {"Si85–F148": 1.63, "O150–H149": 0.96, "O120–H151": 0.97, "F148–H149": 3.57, "O150–H151": 1.96, "Si85–O120": 2.05}, "angles_deg": {"H149–F148–Si85": 124, "O120–Si85–F148": 78, "F148–H149–O150": 24, "H151–O150–H149": 136, "O150–H151–O120": 145, "Si85–O120–H151": 109}, "imaginary_wavenumber_per_cm": 65, "stiff_vibrations_per_cm": [1632, 1669, 3484, 3509, 3591, 3708, 3850], "bonded_neighbours_Å": {"Si85": "F148 1.63, O140 1.63, O78 1.66, O77 1.68, O120 2.05", "O120": "H127 0.97, H151 0.97, Si85 2.05", "F148": "Si85 1.63", "H149": "O150 0.96", "O150": "H149 0.96, H152 0.98", "H151": "O120 0.97"}, "bader_charges_e": {"Si85": 3.35, "O120": -1.25, "F148": -0.88, "H149": 0.6, "O150": -1.21, "H151": 0.64}, "gap_eV": {"r²SCAN+rVV10": 6.4, "HSE06-D3(BJ)": 7.54}, "dipole_e_Å": 0.33}, {"state": "the path's end", "is": "a minimum", "energy_eV": -1.31, "lengths_Å": {"Si85–F148": 1.58, "O150–H149": 0.96, "O120–H151": 0.98, "F148–H149": 3.65, "O150–H151": 3.18, "Si85–O120": 3.77}, "stiff_vibrations_per_cm": [1640, 1658, 3380, 3460, 3690, 3834, 3866], "bonded_neighbours_Å": {"Si85": "F148 1.58, O78 1.60, O140 1.61, O77 1.61", "O120": "H127 0.96, H151 0.98", "F148": "Si85 1.58", "H149": "O150 0.96", "O150": "H149 0.96, H152 0.97", "H151": "O120 0.98"}, "bader_charges_e": {"Si85": 3.36, "O120": -1.21, "F148": -0.87, "H149": 0.59, "O150": -1.18, "H151": 0.64}, "gap_eV": {"r²SCAN+rVV10": 6.45, "HSE06-D3(BJ)": 7.62}, "dipole_e_Å": 0.24}, {"state": "the surface after the step", "is": "a minimum", "lengths_Å": {"Si85–F148": 1.59}, "stiff_vibrations_per_cm": [3366], "bonded_neighbours_Å": {"Si85": "F148 1.59, O140 1.61, O78 1.61, O77 1.61", "F148": "Si85 1.59"}, "bader_charges_e": {"Si85": 3.36, "F148": -0.87}, "gap_eV": {"r²SCAN+rVV10": 6.28, "HSE06-D3(BJ)": 7.47}, "band_edges_from_the_vacuum_eV": {"r²SCAN+rVV10": {"highest_filled": -8.2, "lowest_empty": -1.92}, "HSE06-D3(BJ)": {"highest_filled": -9.13, "lowest_empty": -1.66}}, "dipole_e_Å": -0.08}, {"state": "the first leaving gas", "is": "a molecule of H₂O", "lengths_Å": {"O120–H151": 0.96}, "stiff_vibrations_per_cm": [1642, 3811, 3914], "bonded_neighbours_Å": {"O120": "H127 0.96, H151 0.96", "H151": "O120 0.96"}, "bader_charges_e": {"O120": -1.14, "H151": 0.57}, "homo_lumo_gap_eV": {"r²SCAN+rVV10": 7.22, "HSE06-D3(BJ)": 7.97}}, {"state": "the second leaving gas", "is": "a molecule of H₂O", "lengths_Å": {"O150–H149": 0.96}, "stiff_vibrations_per_cm": [1642, 3812, 3914], "bonded_neighbours_Å": {"H149": "O150 0.96", "O150": "H152 0.96, H149 0.96"}, "bader_charges_e": {"H149": 0.57, "O150": -1.14}, "homo_lumo_gap_eV": {"r²SCAN+rVV10": 7.22, "HSE06-D3(BJ)": 7.97}}]}, "structures": {"about": "Positions in Å of the reacting groups and the atoms that hold them, with the vacuum along +z. The minima and saddles are r²SCAN+rVV10's. The slab is periodic in its plane, so two bonded atoms may be printed a cell apart.", "the path's start": "O77 -4.87 10.05 13.11; O78 -2.63 11.29 13.70; Si85 -3.82 10.39 14.30; O120 -4.57 11.25 15.46; H127 -4.71 12.19 15.25; O140 -3.05 9.15 14.98; F148 -5.83 7.57 16.75; H149 -6.04 8.54 16.92; O150 -6.32 9.94 17.11; H151 -5.62 10.45 16.66; H152 -7.11 10.18 16.60", "saddle 1": "O77 -4.92 10.04 13.22; O78 -2.72 11.22 13.73; Si85 -3.89 10.29 14.48; O120 -4.42 11.43 15.56; H127 -4.20 12.33 15.28; O140 -2.83 9.12 14.94; F148 -5.14 9.11 15.66; H149 -5.81 9.70 16.36; O150 -6.40 10.55 16.98; H151 -5.76 11.23 16.67; H152 -7.21 10.70 16.43", "saddle 2": "O77 -4.77 10.10 13.03; O78 -2.78 11.35 13.79; Si85 -3.91 10.32 14.45; O120 -3.49 11.51 16.06; H127 -3.28 12.41 15.76; O140 -2.94 9.08 14.88; F148 -5.23 10.13 15.37; H149 -6.67 12.72 17.36; O150 -6.10 12.34 16.68; H151 -4.29 11.60 16.61; H152 -6.64 11.67 16.22", "the path's end": "O77 -4.90 10.08 13.08; O78 -2.69 11.31 13.78; Si85 -3.86 10.33 14.29; O120 -2.59 13.03 16.59; H127 -2.89 12.97 17.50; O140 -3.08 9.05 14.87; F148 -4.67 11.01 15.46; H149 -7.32 13.10 16.86; O150 -6.45 12.71 16.69; H151 -3.38 13.26 16.06; H152 -6.64 11.84 16.32"}, "run_times": ["search for the step's paths with the learned potential PET-MAD and D3(BJ) (152 atoms): 17,376 s on 16 vCPUs (AMD EPYC).", "starts for a second search with the learned potential PET-MAD and D3(BJ) (152 atoms): 559 s on 8 vCPUs (AMD EPYC).", "searches for saddles and their ends with a learned potential, and not DFT (152 atoms): 103 s on one shared H100.", "single points on a second search's paths with the learned potential PET-MAD and D3(BJ) (152 atoms): 239 s on 4 vCPUs (AMD EPYC).", "r²SCAN+rVV10 relaxation, with the learned potential PET-MAD choosing the steps, 11 runs (146 to 152 atoms): 48 to 126 s each on 16 vCPUs (AMD EPYC, Intel Xeon).", "r²SCAN+rVV10 single point, with a search for lower electronic states, 17 runs (146 to 152 atoms): 57 to 178 s each on 16 vCPUs (AMD EPYC, Intel Xeon).", "r²SCAN+rVV10 relaxation of a molecule in the DFT code, with the learned potential PET-MAD choosing the steps, 4 runs (2 to 3 atoms): 11 to 30 s each on 8 vCPUs (AMD EPYC).", "r²SCAN+rVV10 single point of a molecule in the DFT code, with a search for lower electronic states, 4 runs (2 to 3 atoms): 12 to 24 s each on 8 vCPUs (AMD EPYC).", "r²SCAN+rVV10 search for saddles and their ends in the DFT code, with the learned potential PET-MAD choosing the steps (152 atoms): 2,057 s on 16 vCPUs (AMD EPYC).", "search for the lowest product with the learned potential PET-MAD and D3(BJ), 2 runs (149 to 152 atoms): 573 to 769 s each on 16 vCPUs (AMD EPYC).", "first guesses at the step's saddles with the learned potential PET-MAD and D3(BJ) (149 atoms): 435 s on 16 vCPUs (Intel Xeon).", "relaxations with a learned potential, and not DFT (146 atoms): 15 s on one shared H100.", "checks of the proposed structures with the learned potential PET-MAD and D3(BJ) (149 atoms): 32 s on 8 vCPUs (Intel Xeon).", "rev-vdW-DF2 single point of a molecule in the DFT code, with a search for lower electronic states, 4 runs (2 to 3 atoms): 9 to 22 s each on 8 vCPUs (AMD EPYC).", "RPBE single point of a molecule in the DFT code, with a search for lower electronic states, 4 runs (2 to 3 atoms): 6 to 12 s each on 8 vCPUs (AMD EPYC).", "HSE06-D3(BJ) single point of a molecule in the DFT code, with a search for lower electronic states, 4 runs (2 to 3 atoms): 12 to 24 s each on 8 vCPUs (AMD EPYC).", "ωB97M-V single point of a molecule in the DFT code, with a search for lower electronic states, 4 runs (2 to 3 atoms): 30 to 67 s each on 8 vCPUs (AMD EPYC).", "rev-vdW-DF2 single point, with a search for lower electronic states (147 atoms): 62 s on 16 vCPUs (AMD EPYC).", "RPBE single point, with a search for lower electronic states (147 atoms): 42 s on 16 vCPUs (AMD EPYC).", "HSE06-D3(BJ) single point, with a search for lower electronic states (147 atoms): 12 s on one H200.", "ωB97M-V single point, with a search for lower electronic states (147 atoms): 23 s on one H200.", "rev-vdW-DF2 single points on 5 structures in the DFT code, with a search for lower electronic states (152 atoms): 480 s on 16 vCPUs (Intel Xeon).", "RPBE single points on 5 structures in the DFT code, with a search for lower electronic states (152 atoms): 213 s on 16 vCPUs (Intel Xeon).", "HSE06-D3(BJ) single points on 5 structures in the DFT code, with a search for lower electronic states (152 atoms): 65 s on one H100.", "ωB97M-V single points on 5 structures in the DFT code, with a search for lower electronic states (152 atoms): 138 s on one H200.", "r²SCAN+rVV10 force constants by finite differences in the DFT code, 6 runs (146 to 152 atoms): 377 to 1,039 s each on 16 vCPUs (AMD EPYC, Intel Xeon).", "r²SCAN+rVV10 force constants by finite differences in the DFT code, 4 runs (2 to 3 atoms): 25 to 73 s each on 8 vCPUs (AMD EPYC).", "search for adsorbed complexes with the learned potential PET-MAD and D3(BJ), 2 runs (152 atoms): 769 to 1,296 s each on 16 vCPUs (AMD EPYC, Intel Xeon).", "single points of a molecule or a capped cluster in HSE06-D3(BJ), ωB97M-V, r²SCAN+rVV10, in a triple-zeta basis, in the DFT code, 10 runs (2 to 14 atoms): 3 to 12 s each on 8 vCPUs (AMD EPYC, Intel Xeon).", "CCSD(T) of a molecule or a capped cluster in a triple-zeta basis, with MP2 in a quadruple-zeta one, in the DFT code, 6 runs (2 to 9 atoms): 4 to 33 s each on 8 vCPUs (AMD EPYC).", "CCSD(T) of a molecule or a capped cluster in a triple-zeta basis, with MP2 in a quadruple-zeta one, in the DFT code, 4 runs (14 atoms): 29 to 42 s each on 16 vCPUs (AMD EPYC)."]}